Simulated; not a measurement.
{"formula": "HfTa3C4", "space_group": "Pm-3m", "property": "shifts of the vibrations at Γ with pressure", "method": {"name": "harmonic modes at Γ, from force constants by perturbation theory in r²SCAN, in cells with 2% less and more volume, with the shape and atoms relaxed", "program": "The DFT code, with our own scripts for the modes and their slopes", "known_error": "In our only test on a metal, Sb, the slope was nearly twice the measured one, while in 14 insulators without moments, half of 62 measured slopes, all under 10 cm⁻¹ per GPa, were met within 0.4."}, "notes": ["A Grüneisen parameter is −d ln ν/d ln V, and a slope is that times the frequency over the bulk modulus, both at zero pressure and 0 K.", "In our tests, two codes' Grüneisen parameters differed by up to 0.15 for lines above 170 cm⁻¹, and mostly by up to 0.4 for those from 90 to 150, and none under 90 was compared. For a line near 90 cm⁻¹ that pressure softens fast, they were −5.9 and −4.4.", "In our tests on 20 non-magnetic metals in r²SCAN, 1.5 times the k-points along each axis changed the highest line's Grüneisen parameter by 3% or less in 18, and by 10 and 14% in the other two.", "The k-points can move a metal's low modes far: in our tests a denser mesh raised one by half in one metal, and made a large imaginary one real in another.", "The values leave out spin–orbit coupling."], "caution": "Some of these results are doubtful; see the notes after them.", "structure": {"cell": {"a": 4.5}, "sites": [["Hf", "1a", 0, 0, 0], ["Ta", "3c", 0, 0.5, 0.5], ["C", "1b", 0.5, 0.5, 0.5], ["C", "3d", 0.5, 0, 0]], "relaxed_in": "r²SCAN", "starting_structure": "a calculated one from the Alexandria database"}, "values": {"highest_mode_slope_cm-1_per_GPa": 2.7, "highest_mode_gruneisen_parameter": 1.3, "least_gruneisen_parameter_of_modes_from_50_cm-1": 1.3, "modes": [{"frequency_cm-1": 150, "symmetry": "T1u", "allowed_in": "infrared", "gruneisen_parameter": 1.7, "slope_cm-1_per_GPa": 0.8, "kinetic_energy_and_motion": "Ta 81%, Hf 18%"}, {"frequency_cm-1": 160, "symmetry": "T2u", "allowed_in": "neither Raman nor infrared", "gruneisen_parameter": 1.5, "slope_cm-1_per_GPa": 0.7, "kinetic_energy_and_motion": "Ta 99%"}, {"frequency_cm-1": 189, "symmetry": "T1u", "allowed_in": "infrared", "gruneisen_parameter": 1.66, "slope_cm-1_per_GPa": 1.0, "kinetic_energy_and_motion": "Hf 56%, Ta 44%"}, {"frequency_cm-1": 518, "symmetry": "T1u", "allowed_in": "infrared", "gruneisen_parameter": 2.09, "slope_cm-1_per_GPa": 3.4, "kinetic_energy_and_motion": "C 95%; stretches Ta–C"}, {"frequency_cm-1": 546, "symmetry": "T2u", "allowed_in": "neither Raman nor infrared", "gruneisen_parameter": 1.81, "slope_cm-1_per_GPa": 3.1, "kinetic_energy_and_motion": "C 99%; stretches Ta–C"}, {"frequency_cm-1": 574, "symmetry": "T1u", "allowed_in": "infrared", "gruneisen_parameter": 1.67, "slope_cm-1_per_GPa": 3.0, "kinetic_energy_and_motion": "C 100%; stretches Ta–C"}, {"frequency_cm-1": 658, "symmetry": "T1u", "allowed_in": "infrared", "gruneisen_parameter": 1.3, "slope_cm-1_per_GPa": 2.7, "kinetic_energy_and_motion": "C 98%; stretches Hf–C"}], "bulk_modulus_GPa": 315}, "ground_state": {"method": "r²SCAN", "program": "dft", "energy_above_hull_meV_per_atom": 11, "magnetic_order": "none"}, "notes_on_the_results": {"notes": ["If it's really a metal, free electrons largely hide the infrared lines.", "A separate calculation of its harmonic spectrum, by frozen waves, found no imaginary mode at its own wavevectors."]}, "run_times": {"this_property": ["r²SCAN relaxation in a fixed cell, 3 runs (8 atoms, 11×11×11 k-mesh, 1 step): 8 to 12 s each on 16 vCPUs (Intel Xeon), summing to 30 s.", "r²SCAN DFPT Γ-point phonons with their ground state, 3 runs (8 atoms, 11×11×11 k-mesh): 4.4 to 7.4 min each on 16 vCPUs (Intel Xeon), summing to 18 min.", "Together these used 5.0 vCPU-hours."]}}